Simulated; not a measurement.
{"formula": "ZrNBr", "space_group": "R-3m", "property": "point defect", "of": {"defect": "N vacancy"}, "method": {"name": "DD-RSH-CAM supercell at one k-point, with the atoms held where r²SCAN+rVV10 left them after a search in PBEsol, and corrected for its size", "program": "VASP 6.6.1, with our DFT code for the band gap and the permittivities, and pydefect 0.10.1 for the correction", "known_error": "Seven anion vacancies' levels were 0.2 eV from measured ones on average."}, "notes": ["Charges from +3 to +1 were calculated, in a supercell of 48 atoms whose images lie 9.6 Å apart. There, at one mean-value k-point, away from Γ, VASP relaxed five defect structures with PBEsol, and then, with r²SCAN+rVV10, the best at each charge that the defect held. A relaxation stops, often at its first step in the second functional, once it is predicted to gain under 4 meV more in the first or 8 meV in the second, and that gain is counted. One that runs out of steps may have up to 50 meV left. The size correction (after Kumagai and Oba) uses a static permittivity of 5.9 to 14.4 by axis.", "VASP then ran DD-RSH-CAM on three of the defect's structures and on the perfect cell, with the atoms held. Those are the states that were stable in r²SCAN or might become so, and the hybrid hasn't tested any other charge. The valence-band top is the perfect cell's highest level, moved by r²SCAN's step from its k-point to the true top, and the gap of 2.9 eV is DD-RSH-CAM's by our DFT code. DD-RSH-CAM's share of exact exchange falls from 100% at short range to 18% at long range, which is the inverse of the crystal's electronic permittivity, and is half way between at 0.4 Å. Where a band edge is made of d levels whose shell isn't full, DD-RSH-CAM's gap can be far too wide: by 1 to 3 eV in the monoxides from MnO to NiO (Liu et al., 2020, J. Phys.: Condens. Matter 32, 015502). In our tests it is 0.7 eV too wide in TiO₂, whose shell is empty, and in LiCoO₂, whose cobalt has no moment, it is 6.5 eV where HSE06 gives 4.2.", "The remaining notes are on the crystal's structure and ground state.", "The gap in r²SCAN+rVV10 is typically 20 to 30% too narrow, by our tests."], "caution": "Some of these results are doubtful; see the notes after them.", "values": {"host_band_gap_eV": 2.9, "stable_charges": [3, 2, 1, 0], "further_charges_may_be_stable": true, "transition_levels": [{"charges": "+3/+2", "above_valence_band_eV": 0.77, "below_conduction_band_eV": 2.13}, {"charges": "+2/+1", "above_valence_band_eV": 1.17, "below_conduction_band_eV": 1.73}, {"charges": "+1/0", "above_valence_band_eV": null, "below_conduction_band_eV": null}]}, "structure": {"cell": {"a": 3.641, "c": 29.342}, "sites": [["Zr", "6c", 0, 0, 0.1224], ["N", "6c", 0, 0, 0.1961], ["Br", "6c", 0, 0, 0.3884]], "relaxed_in": "r²SCAN+rVV10", "starting_structure": "a calculated one from the Materials Project"}, "ground_state": {"method": "r²SCAN+rVV10", "program": "our DFT code", "energy_above_hull_meV_per_atom": 0, "magnetic_order": "none"}, "notes_on_the_results": {"notes": ["As the Fermi level rises through the gap, the defect's charge goes from +3 to +2, then +1, then 0. (+3/+2) lies 0.77 eV above the valence-band top and 2.13 eV below the conduction-band bottom. (+2/+1) lies 1.17 eV above the valence-band top and 1.73 eV below the conduction-band bottom. (+1/0) isn't settled: at a charge of 0, its electron might trap itself in so polar a crystal, and no distortion that would trap it was calculated. It isn't known whether the defect can turn negative.", "Counting from the valence-band top, the study from r²SCAN+rVV10's energies, in HSE06's gap of 2.4 eV, has (+3/+2) at 0.34 eV; (+2/+1) at 0.85 eV; (+1/0) not settled. That puts (+3/+2) 2.03 eV and (+2/+1) 1.52 eV below HSE06's conduction-band bottom.", "At a charge of +3, its 4 nearest Zr (at first 2.15 Å away) move about 0.25 Å outwards. At a charge of +2, with one unpaired electron and 79% of the atoms' spin on four Zr, its 4 nearest Zr (at first 2.15 Å away) move about 0.15 Å outwards. At a charge of +1, its 4 nearest Zr (at first 2.15 Å away) move about 0.05 Å outwards."]}, "run_times": {"this_property": ["Our DFT code, r²SCAN DFPT permittivity and Born charges with their ground state (6 atoms, 169 k-points, further k-points of its own for the field's response): 21 s on 4 vCPUs (AMD EPYC).", "Our DFT code, RPA@r²SCAN dielectric matrix at one q-point with its ground state (6 atoms, 16 k-points, 1,008 empty bands, 150 eV screening cutoff): 12 s on 16 vCPUs (AMD EPYC).", "Our DFT code, DD-RSH-CAM single point (6 atoms, 100 k-points): 24 s on 16 vCPUs (AMD EPYC).", "Our DFT code, DD-RSH-CAM's screened stand-in single point with band energies (6 atoms, 100 k-points, bands at 1 k-point): 21 s on 16 vCPUs (AMD EPYC).", "Our DFT code, r²SCAN single point, 2 runs (6 atoms): 6 s (100 k-points) and 9 s (432 k-points) on 4 vCPUs (AMD EPYC).", "Our DFT code, r²SCAN single point with band energies, 2 runs (6 atoms, 100 k-points): 7 s (bands at 33 k-points) and 8 s (bands at 81 k-points) on 4 vCPUs (AMD EPYC).", "Our DFT code, HSE06 single point with band energies (6 atoms, 100 k-points, bands at 1 k-point): 21 s on 16 vCPUs (AMD EPYC).", "Our DFT code, r²SCAN single point with band energies (6 atoms, 169 k-points, bands at 4 k-points): 6 s on 4 vCPUs (AMD EPYC).", "Our DFT code, r²SCAN DFPT Γ-point phonons, permittivity and Born charges with their ground state (6 atoms, 169 k-points, further k-points of its own for the field's response): 14 s on 16 vCPUs (AMD EPYC).", "pydefect, finite-size charge corrections, 11 runs: 2 to 3 s each on 4 vCPUs (AMD EPYC), summing to 26 s.", "Its runs, timed or not, include those on the perfect crystal, and the semilocal search for the defect's structures."]}}